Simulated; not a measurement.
{"step": "Hacac* → acac* + H*", "abbreviations": {"Hacac": "acetylacetone (enol), C5H8O2", "acac": "acetylacetonate, C5H7O2"}, "face": "θ-CuAl₂(101)", "about": "Part of a network of reactions for the thermal atomic layer deposition of CuAl2 on itself. The slab was cut from the crystal at rev-vdW-DF2's lattice (a = 6.044, c = 4.870 Å), and is 6.3 Å thick, with its lowest 42% of atoms held and Al and Cu outermost. In rev-vdW-DF2 its surface energy is 20% above that of the lowest face that was tried, (001), at chemical potentials midway between those of the film's equilibria with its two neighbouring solids. In rev-vdW-DF2's tests of this slab with Cl, CO and an adatom, a finer k-mesh than the energies' moved an energy of adsorption by up to 0.03 eV (2.5%), a wider cell (where the site was the same) by 0.01 eV (1.1%), and more held layers by 0.11 eV (10.4%), where the percentages are of those energies' mean size. By rev-vdW-DF2's static energies this ending would take up more Al even at the film's Al-poor limit, so a lone fragment here binds to a face that would probably be partly covered. The film is taken to be this form of the crystal, though it may grow in another, or be amorphous.", "method": "Plane-wave PAW DFT in our DFT code. rev-vdW-DF2 made the structures and vibrations, from starts that learned potentials proposed, and r²SCAN+rVV10, optB88-vdW and RPBE are single points on those structures. optB88-vdW is close kin to rev-vdW-DF2, so their agreement shows little, and RPBE has no dispersion, so it binds large fragments too weakly. A star marks what is adsorbed. Each fragment is alone in its cell on a clean face, where a film that grows is crowded and rough. Energies are electronic, with no zero-point energy unless they say so. The slab is Al48Cu24, with its lowest 30 atoms held, in a cell of 1.41 nm² by 25 Å, with a dipole correction. Its k-mesh is 2×2 shifted for structures and 3×3 shifted for energies, which are extrapolated from a Gaussian smearing of 0.2 eV. Each energy had a search for lower electronic states. rev-vdW-DF2's also tested for a magnet, and the other methods have spin only where it found one. Wavenumbers are with the slab held still, so by the reduced mass the stretch of a bond to one of its atoms is too low, by up to about half where that atom is much the lighter. Reactants and products are each at their lowest found, and apart, from runs that aren't among those timed here. Free molecules and solids were relaxed in rev-vdW-DF2 too, in cells and meshes of their own, and each method has one cutoff for them and the slab. Atoms count as bonded within 1.22 times the sum of their covalent radii plus 0.1 Å, and hollows of different stacking aren't told apart.", "search": "The learned potential PET-MAD began 18 scans and 40 guesses with the bonds half made, and refined the lowest, which it also tried at 24 other places. Another learned potential climbed from 32 copies of the lowest tops. DFT tried 3 of the lowest paths, and a lower one may exist. Moves between sites and conformers are taken to be faster than the step. One calculator jumped between all these structures, which is the likely cause of any warning on its trajectory's energy.", "known_errors": ["Against 15 barriers of small molecules on Ru, Rh, Ir and NiAl, derived from measurements (three are those of functionals that match molecular beams, one of them RPBE), the mean absolute error was 0.41 eV (46% of the mean size) in rev-vdW-DF2, 0.50 (55%) in r²SCAN+rVV10, 0.35 (39%) in optB88-vdW and 0.16 (18%) in RPBE. On average rev-vdW-DF2 put the 7 from the gas 0.56 eV (77%) too low, the 5 splittings on the surface 0.29 eV (31%) too low and the 3 recombinations 0.28 eV (22%) too high. In rev-vdW-DF2, 29 differences between them of over 0.2 eV (0.87 on average) were 58% off, and 86% had the right sign. So rev-vdW-DF2 missed our pass mark (0.2 eV and 25%, with differences under 50% off and 85% right in sign). RPBE met it. Trends between faces are barely tested. No measured case had a halogen, a precursor or a large ligand, or was on Mo or a silicide.", "A random 162 steps were searched again on PET-MAD alone, about three times as hard and from another seed. In rev-vdW-DF2 its top was over 0.1 eV lower (about 14% of a typical barrier) in 24, and that much higher in 11. Only 10 of the lower ones were converged saddles that lead to the products, and those were at most 0.5 eV lower.", "As a test of the program alone, VASP made r²SCAN+rVV10 single points on the same structures for 1099 steps of smaller fragments without spin. Its barriers differed from our DFT code's by a mean 0.004 eV (0.6% of their mean size), and by at most 0.03."], "outcome": "The top is a saddle that was converged on DFT's forces, with a negative curvature along its mode. DFT relaxations from its two sides gave the structures before and after it. Those could stop at 0.05 eV/Å, so either may be a shelf and no true minimum.", "top_above_the_reactants_eV": {"rev-vdW-DF2": 0.36, "r²SCAN+rVV10": 0.37, "optB88-vdW": 0.46, "RPBE": 0.05, "range": "0.41 eV, 132% of their mean size (0.10 eV without RPBE)"}, "top_above_the_free_molecule_eV": {"rev-vdW-DF2": -0.86, "r²SCAN+rVV10": -1.05, "optB88-vdW": -0.96, "RPBE": 0.28, "range": "1.33 eV, 169% of their mean size (0.19 eV without RPBE)", "signs": "differ, but only by RPBE's"}, "reaction_energy_eV": {"rev-vdW-DF2": -0.96, "r²SCAN+rVV10": -1.12, "optB88-vdW": -0.96, "RPBE": -1.35, "range": "0.39 eV, 36% of their mean size (0.16 eV without RPBE)", "signs": "agree"}, "rates": {"about": "By transition-state theory, at kT/h over the highest in free energy of the top and the two sides, with no tunnelling, diffusion or count of equivalent paths. Where two fragments meet, a constant is per site, and is to be multiplied by both coverages. The adsorbate's atoms vibrate harmonically on a rigid slab, with imaginary modes and those under 50 cm⁻¹ raised to that, which understates the entropy of what is loosely bound.", "°C": [200, 300, 400], "forward": {"rev-vdW-DF2_zero_point_change_to_the_top_eV": -0.16, "rev-vdW-DF2_prefactor_over_the_top_at_300_°C_per_s": "5.3e+13", "log10_rate_constant_per_s": {"rev-vdW-DF2": [11.6, 12.0, 12.3], "r²SCAN+rVV10": [11.5, 11.9, 12.2], "optB88-vdW": [10.5, 11.1, 11.6], "RPBE": [13.0, 13.1, 13.1], "range": [2.5, 2.0, 1.5], "range_without_RPBE": [1.1, 0.9, 0.7]}}, "backward": {"rev-vdW-DF2_zero_point_change_to_the_top_eV": -0.08, "rev-vdW-DF2_prefactor_over_the_top_at_300_°C_per_s": "5.7e+12", "log10_rate_constant_per_s": {"rev-vdW-DF2": [-0.5, 1.9, 3.6], "r²SCAN+rVV10": [-2.3, 0.4, 2.3], "optB88-vdW": [-1.5, 1.0, 2.8], "RPBE": [-3.2, -0.5, 1.5], "range": [2.7, 2.4, 2.1], "range_without_RPBE": [1.8, 1.5, 1.3]}}, "from_the_gas": {"about": "Of an ideal gas that is trapped at every collision, and then either leaves or takes this step, on 15 sites a nm².", "collisions_per_site_and_s_at_10_Pa": [8100.0, 7300.0, 6800.0], "log10_chance_per_collision": {"rev-vdW-DF2": [0.0, 0.0, 0.0], "r²SCAN+rVV10": [0.0, 0.0, 0.0], "optB88-vdW": [0.0, 0.0, 0.0], "RPBE": [-8.6, -8.0, -7.5], "range": [8.6, 8.0, 7.5], "range_without_RPBE": [0.0, 0.0, 0.0]}}}, "in_rev-vdW-DF2": {"apart": {"Hacac*": "O to 2 Al; C to 1 Al; O to 1 Al", "acac*": "O to 1 Al (×2)", "H*": "H to 1 Al and 1 Cu"}, "along_the_path": {"before": {"eV_against_the_top_on_the_structures_mesh": -0.06, "parting_O14–H15_Å": 1.03, "bonded": "O to 1 Al (×2)"}, "top": {"eV_against_the_top_on_the_structures_mesh": 0.0, "parting_O14–H15_Å": 1.21, "bonded": "O to 1 Al (×2)"}, "after": {"eV_against_the_top_on_the_structures_mesh": -1.24, "parting_O14–H15_Å": 3.02, "bonded": "O to 1 Al (×2); H to 1 Al and 1 Cu"}}, "at_the_top": {"bonds_to_the_slab_Å": {"O6–Al(s)": [1.85], "O14–Al(s)": [1.99]}, "own_bonds_Å": {"C1–C5": 1.49, "C5–O6": 1.31, "C5–C7": 1.41, "C7–C9": 1.38, "C9–C10": 1.48, "C9–O14": 1.35, "O14–H15": 1.21}, "bader_charge_e": -0.81, "bader_charges_e": {"C1": 0.02, "C5": 0.68, "O6": -1.33, "C7": -0.01, "C9": 0.55, "C10": 0.02, "O14": -1.25}, "work_function_eV": {"clean": 4.6, "with_it": 3.65}, "largest_move_of_a_slab_atom_Å": 0.61, "wavenumbers_cm-1": "1117i 31 47 65 128 147 157 167 172 220 228 273 401 435 468 518 536 596 645 800 901 927 992 994 1003 1009 1099 1165 1283 1319 1346 1357 1366 1402 1408 1422 1452 1545 2901 2906 2957 2964 3049 3049 3111", "structure_Å": "C1 0.00 0.00 3.14; H2 0.42 -0.87 2.60; H3 -1.09 -0.06 3.00; H4 0.25 -0.08 4.20; C5 0.52 1.25 2.53; O6 0.19 1.44 1.28; C7 1.36 2.14 3.23; H8 1.56 1.93 4.28; C9 1.97 3.25 2.68; C10 2.90 4.15 3.41; H11 3.87 4.18 2.89; H12 3.04 3.82 4.45; H13 2.52 5.18 3.41; O14 1.79 3.58 1.38; H15 2.77 3.99 0.80; Al(s) 0.42 2.87 0.13"}}, "notes": ["In RPBE the reactant lies above the free molecule at this structure, so that method's rates here mean little.", "No barrier was sought between the gas and its adsorbed state."], "run_times": ["a search for a fragment's poses with the learned potential PET-MAD (87 atoms): 980 s on 16 vCPUs (Intel Xeon).", "a search for a step's saddles with the learned potential PET-MAD (87 atoms): 1,012 s on 16 vCPUs (Intel Xeon).", "rev-vdW-DF2 search for a saddle and its ends in our DFT code, with the learned potential PET-MAD choosing the steps, 2 runs (87 atoms): 256 to 486 s each on 16 vCPUs (AMD EPYC).", "rev-vdW-DF2 relaxation of a slab in our DFT code (72 atoms): 53 s on 16 vCPUs (Intel Xeon).", "rev-vdW-DF2 single point on a slab in our DFT code, with a search for lower electronic states, 3 runs (72 to 87 atoms): 18 to 548 s each on 16 vCPUs (AMD EPYC, Intel Xeon).", "r²SCAN+rVV10 single point on a slab in our DFT code, with a search for lower electronic states, 2 runs (72 to 87 atoms): 321 to 322 s each on 16 vCPUs (Intel Xeon).", "optB88-vdW single point on a slab in our DFT code, with a search for lower electronic states, 2 runs (72 to 87 atoms): 32 to 49 s each on 16 vCPUs (AMD EPYC, Intel Xeon).", "RPBE single point on a slab in our DFT code, with a search for lower electronic states, 2 runs (72 to 87 atoms): 27 to 92 s each on 16 vCPUs (AMD EPYC, Intel Xeon).", "searches for saddles and their ends with a learned potential, and not DFT (87 atoms): 13 s on one shared H100.", "rev-vdW-DF2 force constants of an adsorbate by finite differences in our DFT code, 3 runs (87 atoms): 451 to 2,006 s each on 16 vCPUs (AMD EPYC, Intel Xeon)."]}